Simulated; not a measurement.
{"formula": "ScNiCu2", "space_group": "I4/mmm", "property": "electric field gradients and quadrupole couplings", "method": {"name": "r²SCAN", "program": "our DFT code", "known_error": "In our tests on 74 crystals, 83 quadrupole couplings of various elements lay typically 10% from the measured ones, and within 25% four times in five, though small ones can be far off."}, "notes": ["The gradients are for atoms at rest. Vzz is the tensor's principal value of largest size. A coupling is the size of eQVzz/h, for the isotope's tabulated quadrupole moment Q (Stone, IAEA, INDC(NDS)-0833, 2021).", "The gradient at Ni is less sure than the known error says. In our repeats of gradients over 0.3 × 10²¹ V/m² that passed our other checks, our DFT code's and VASP's sizes differed by over a quarter at 17 of 48 sites of Ni and 12 of 44 of Ir, against 4% of all others."], "caution": "Some of these results are doubtful; see the notes after them.", "values": {"sites": {"Sc": {"Vzz_1e21_V_per_m2": 0.3, "asymmetry": 0.0, "isotope": "45Sc", "quadrupole_coupling_size_MHz": 1.59, "highest_NQR_line_MHz": 0.34}, "Ni": {"Vzz_1e21_V_per_m2": -7.79, "asymmetry": 0.0, "isotope": "61Ni", "quadrupole_coupling_size_MHz": 30.5, "highest_NQR_line_MHz": 15.2}, "Cu": {"Vzz_1e21_V_per_m2": -0.75, "asymmetry": 0.0, "Vzz_axis": "along c", "isotope": "63Cu", "quadrupole_coupling_size_MHz": 4.0, "highest_NQR_line_MHz": 2.0}}}, "structure": {"cell": {"a": 3.628, "c": 8.035}, "sites": [["Sc", "2a", 0, 0, 0], ["Ni", "2b", 0, 0, 0.5], ["Cu", "4d", 0, 0.5, 0.25]], "relaxed_in": "r²SCAN", "starting_structure": "a calculated one from the Alexandria database"}, "ground_state": {"method": "r²SCAN", "program": "our DFT code", "energy_above_hull_meV_per_atom": 58, "magnetic_order": "none"}, "notes_on_the_results": {"notes": ["By Löwdin's projections, Cu's d orbitals hold 9.72 electrons, and dxy + dx²−y² − (dxz + dyz)/2 − dz² is +0.01, with z along the axis of Vzz. These counts move charge from anions to cations, so they compare only between sites with like neighbours, and to about 0.03 electron. A positive imbalance makes Vzz more positive, but uneven p orbitals, which aren't counted, often outweigh it.", "At Sc and Ni, a coarser mesh of k-points may change the gradient by up to a quarter, or by 0.04 × 10²¹ V/m² where it is small."]}, "run_times": {"this_property": ["Our DFT code, r²SCAN single point with electric field gradients (4 atoms, 21,296 k-points): 21 s on 16 vCPUs (AMD EPYC).", "Our DFT code, r²SCAN single point with electric field gradients (4 atoms, 7,776 k-points): 30 s on 4 vCPUs (AMD EPYC).", "Our DFT code, r²SCAN single point (4 atoms, 3,888 k-points): 24 s on 4 vCPUs (AMD EPYC).", "Together these used 9.2 vCPU-minutes."]}}